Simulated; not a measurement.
{"formula": "PtB", "space_group": "P-3m1", "property": "plasma frequency and Fermi velocity", "method": {"name": "r²SCAN", "program": "The DFT code and BoltzTraP2 26.3.1", "known_error": "In our tests on 28 metals, its plasma frequencies missed the measured ones by 13% in the median and were mostly too high, most of all in the magnets Fe and FeSn, at 1.7 and 2.6 times the measured."}, "notes": ["BoltzTraP2 interpolated the bands from 1322 irreducible k-points. The sums over the Fermi surface are at 300 K, without spin–orbit coupling. The plasma frequency is Drude's, unscreened. All electrons are taken to have one mean free path λ, which isn't calculated. Correlations that make electrons heavier are left out."], "structure": {"cell": {"a": 3.089, "c": 5.619}, "sites": [["Pt", "2d", "1/3", "2/3", 0.2072], ["B", "2d", "1/3", "2/3", 0.5874]], "relaxed_in": "r²SCAN", "starting_structure": "a calculated one from the Open Quantum Materials Database"}, "values": {"plasma_frequency_eV": 3.32, "rms_fermi_velocity_1e5_m_per_s": 7.4, "resistivity_times_mean_free_path_1e-16_ohm_m2": 35.0, "lowest_plasma_frequency_eV": 2.03, "highest_plasma_frequency_eV": 3.8, "resistivity_times_mean_free_path_along_best_axis_1e-16_ohm_m2": 26.6, "resistivity_times_mean_free_path_along_worst_axis_1e-16_ohm_m2": 96.5}, "ground_state": {"method": "r²SCAN", "program": "dft", "energy_above_hull_meV_per_atom": 9, "magnetic_order": "none"}, "notes_on_the_results": {"notes": ["The plasma frequency is 3.80 eV in the ab plane and 2.03 along c, with a root mean square of 3.32. On their own k-mesh, these sums have 0.089 states per eV and atom at the Fermi level.", "The resistivity times λ is 26.6 × 10⁻¹⁶ Ω m² in the ab plane and 96.5 along c, with a harmonic mean of 35.0."]}, "run_times": {"this_property": ["r²SCAN single point with band energies, 4 runs (4 atoms, 1,125 k-points): from 6 s (bands at 493 k-points) to 9 s (bands at 320 k-points) on 4 vCPUs (AMD EPYC), summing to 32 s.", "r²SCAN single point with band energies (4 atoms, 1,125 k-points, bands at 1,322 k-points): 5 s on 16 vCPUs (AMD EPYC).", "BoltzTraP2, band interpolation and Boltzmann transport, 3 runs (4 atoms, 2 bands): from 10 s (202 irreducible k-points) to 22 s (1,322 irreducible k-points) on 4 vCPUs (AMD EPYC), summing to 45 s.", "Together these used 6.5 vCPU-minutes."]}}